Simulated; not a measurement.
{"formula": "Na2SrCaCl6", "space_group": "R3", "property": "band gap", "method": {"name": "HSE06, without phonons or spin–orbit coupling, but for the values that name the coupling", "program": "dft"}, "structure": {"cell": {"a": 7.025, "c": 18.862}, "sites": [["Na", "3a", 0, 0, 0], ["Na", "3a", 0, 0, 0.4961], ["Sr", "3a", 0, 0, 0.2003], ["Ca", "3a", 0, 0, 0.6959], ["Cl", "9b", 0.0156, 0.7115, 0.5999], ["Cl", "9b", 0.0247, 0.3533, 0.764]], "relaxed_in": "r²SCAN+rVV10", "starting_structure": "a calculated one from the Alexandria database"}, "values": {"band_gap_eV": 6.88, "gap_type": "direct", "valence_top_at": "Γ", "conduction_bottom_at": "Γ", "least_direct_gap_eV": 6.88, "band_gap_with_spin_orbit_eV": 6.86}, "ground_state": {"method": "r²SCAN+rVV10", "program": "dft", "energy_above_hull_meV_per_atom": 35, "band_gap_eV": 6.14, "magnetic_order": "none"}, "notes_on_the_results": {"notes": ["The gap with spin–orbit coupling is HSE06's, less the 0.02 eV that the coupling takes from the gap in r²SCAN on this structure."], "on_the_method": {"known_error": "In our tests on 19 halides to which it gave over 6 eV, HSE06 was 2 eV narrower than the measured gap on average."}}, "run_times": {"this_property": ["HSE06 single point with band energies (10 atoms, 25 k-points, bands at 3 k-points): 13 s on 16 vCPUs (Intel Xeon).", "r²SCAN single point, 2 runs (10 atoms): 11 s (50 k-points) and 18 s (162 k-points) on 4 vCPUs (Intel Xeon).", "r²SCAN single point with band energies, 2 runs (10 atoms, 50 k-points): 14 s (bands at 3 k-points) and 23 s (bands at 40 k-points) on 4 vCPUs (Intel Xeon).", "r²SCAN+SOC single point with band energies (10 atoms, 50 k-points, with a search for the band edges over many further k-points): 28 s on 16 vCPUs (Intel Xeon).", "Together these used 15 vCPU-minutes.", "Of these, the runs added for a study of the band edges with spin–orbit coupling (methods run: r²SCAN, r²SCAN+SOC) used 12 vCPU-minutes.", "A calculation may also rest on runs that weren't added for it."]}}